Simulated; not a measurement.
{"formula": "Li2IrO3", "space_group": "C2/m", "property": "relaxed structure and ground state", "method": {"name": "r²SCAN", "program": "VASP 6.6.1", "in_general": "The crystal is relaxed with density functional theory in VASP, a plane-wave PAW code, using r²SCAN, a meta-GGA functional, with spin. DFT starts from a learned potential's guess (PET-MAD or PET-OMat) where that lies near the starting structure, and from the starting structure too where the guess goes far. A few collinear magnetic orders are tried wherever a moment survives, and the relaxation keeps the starting symmetry unless such an order lowers it. All this is at 0 K, for perfectly ordered crystals, without zero-point energy, spin–orbit coupling, a Hubbard U or long-range dispersion forces. VASP gives the energies, forces and stresses, and our own optimiser moves the atoms and the cell, with the stress corrected for the finite cutoff."}, "values": {"volume_Å3_per_atom": 8.99, "density_g_per_cm3": 7.82, "formation_energy_eV_per_atom": -1.55, "cohesive_energy_eV_per_atom": 4.66, "band_gap_eV": 0.15, "least_direct_gap_eV": 0.17, "magnetic_order": "antiferromagnetic", "net_spin_moment_μB_per_formula_unit": 0.0, "largest_atomic_spin_moment_μB": 0.48}, "structure": {"cell": {"a": 5.051, "b": 8.867, "c": 5.096, "beta": 109.01}, "sites": [["Li", "2a", 0, 0, 0], ["Li", "2d", 0, 0.5, 0.5], ["Li", "4g", 0, 0.3423, 0], ["Ir", "4h", 0, 0.1699, 0.5], ["O", "4i", 0.2336, 0, 0.7323], ["O", "8j", 0.2497, 0.1702, 0.2611]], "relaxed_in": "r²SCAN", "starting_structure": "a calculated one from the Open Quantum Materials Database", "before_relaxation": {"space_group": "C2/m", "cell": {"a": 5.083, "b": 8.891, "c": 5.096, "beta": 109.39}, "sites": [["Li", "2a", 0, 0, 0], ["Li", "2d", 0, 0.5, 0.5], ["Li", "4g", 0, 0.3411, 0], ["Ir", "4h", 0, 0.1682, 0.5], ["O", "4i", 0.2366, 0, 0.7368], ["O", "8j", 0.2483, 0.1704, 0.2579]]}}, "notes_on_the_results": {"notes": ["Relaxed Li₂IrO₃: space group C2/m, 12 atoms in the primitive cell, 8.99 Å³ per atom, 7.82 g/cm³", "Neighbours: Li1 has 6 O (2 at 2.07 and 4 at 2.13 Å) [LiO₆ octahedron, angles 86 to 94°]. Li2 has 6 O (2 at 2.06 and 4 at 2.09 Å) [LiO₆ octahedron]. Li3 has 6 O (2 at 2.10, 2 at 2.12 and 2 at 2.14 Å) [LiO₆ octahedron, angles 86 to 97°]. Ir has 6 O (4 at 2.02 and 2 at 2.04 Å) [IrO₆ octahedron, angles 85 to 92°]. O1 has 2 Ir at 2.04 Å and 4 Li (1 at 2.06, 1 at 2.07 and 2 at 2.10 Å). O2 has 2 Ir at 2.02 Å and 4 Li at 2.09 to 2.14 Å. The shortest Li–Li distance is 2.80 Å, Ir–Ir 2.90 Å and Li–Ir 2.93 Å.", "Formation energy: −1.550 eV per atom, from bcc Li (space group Im-3m), fcc Ir (space group Fm-3m) and O₂ molecules.", "Magnetism: antiferromagnetic, with no net moment. Spins are opposed in half of the Ir–Ir pairs at 2.90 Å and in none at 3.01 Å. The spins form (110) layers 1.4 to 2.8 Å apart, two up and two down. The moments within atomic spheres, whose radii are about 0.4 of each atom's shortest bond and so grow with it, are Ir ±0.48; O1 ±0.05; O2 ±0.13 and ±0.01 μB.", "This is the lowest state found from 14 collinear starts. On the structure relaxed from parallel spins, rougher runs with fewer k-points give the states these energies in meV per Ir, by the share of Ir–Ir pairs that are opposed: parallel, 0; none at 2.88 Å, none at 3.03 Å, all at 5.10 Å and 1/3 at 5.12 Å, +1.1; none at 2.88 Å, all at 3.03 Å, none at 5.10 Å and 2/3 at 5.12 Å, +8.7; none at 2.88 Å, all at 3.03 Å, all at 5.10 Å and all at 5.12 Å, +9.5; this order (half at 2.88 Å, none at 3.03 Å, none at 5.10 Å and half at 5.12 Å), +44. With each relaxed and with the full k-points, this state lies 9.1 meV per Ir below parallel spins. The list leaves out further states, from +31 up.", "This order strains the crystal by up to 2.1% and shifts atoms by up to 0.06 Å, which is averaged out in the structure above. Before that averaging, Ir has 6 O at 2.01 to 2.05 Å.", "Band gap (r²SCAN): 0.15 eV, indirect. The least direct gap is 0.17 eV. That is in the zone of the magnetic cell, which is twice as large as the crystal's primitive cell and folds its bands."]}, "run_times": {"this_calculation": ["VASP, r²SCAN single point, 8 runs (12 atoms, light settings): from 3.0 min (135 k-points) to 9.1 min (192 k-points, spin-polarised) on 4 vCPUs (AMD EPYC), summing to 53 min.", "VASP, r²SCAN single point, 13 runs (spin-polarised): from 4.0 min (24 atoms, 80 k-points, light settings) to 31 min (48 atoms, 48 k-points, light settings) on 16 vCPUs, summing to 1.8 h.", "VASP, r²SCAN single point, 2 runs (24 atoms, 256 k-points, spin-polarised): 13 to 25 min each on 32 vCPUs.", "The learned potential PET-OMat, finite-difference Hessian to precondition DFT's relaxation, 3 runs: from 9 s (12 atoms) to 10 s (24 atoms) on 4 vCPUs (AMD EPYC), summing to 29 s.", "VASP, r²SCAN relaxation (12 atoms, 192 k-points, spin-polarised, 5 steps): 20 min on 16 vCPUs (AMD EPYC).", "VASP, r²SCAN relaxation, 2 runs (24 atoms, spin-polarised, 7 steps): 28 min (100 k-points) and 49 min (108 k-points) on 32 vCPUs.", "VASP, r²SCAN single point with band energies (24 atoms, 256 k-points, bands at 438 k-points, spin-polarised): 38 min on 32 vCPUs (AMD EPYC).", "Together these used 119 vCPU-hours."]}}